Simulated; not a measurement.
{"formula": "TmRhIn", "space_group": "P-62m", "property": "orbital make-up of the electronic states", "method": {"name": "r²SCAN, with Löwdin's projections of the states", "program": "our DFT code", "known_error": "In our tests on 61 crystals, our DFT code and VASP agreed within 0.05 eV on a centre and 1 point on a share nine times in ten, but another choice of orbitals often changes a share by 10 to 60% of itself, and typically moves a centre by 0.1 eV, or by 0.3 for an early metal's d and 0.7 for a metal's p."}, "notes": ["Our DFT code projects the states on free atoms' orbitals, made orthogonal by Löwdin's method, and our own script averages over energy, so counts and shares are approximate.", "A shell's centre is the mean energy of the middle 80% of its filled states, over all its element's atoms, and its marks are the means around their 10% and 90% points. Its count includes its share of the bonds, so a formally empty shell has one too.", "Energies are from the Fermi level, and states are counted down to −12 eV, or −17 for Tm 5d, In 5s and In 5p. A shell may have gaps between its marks, so its centre is a mean and needn't be a level. Weight in a distant band can pull a mark far out, and the centre too.", "Densities of states are of both spins, and are converged to about 5%, except beside narrow peaks and in dips. Those at the Fermi level are averaged over about 0.1 eV, so beside a steep edge they take in its tail.", "The rest of the states lies in shells that aren't named, such as most elements' outer s, or in no orbital, as between the atoms. Most metals' empty p shells aren't projected on, so their neighbours' counts and shares take in part of that weight.", "The d shell of Tm is wide enough to take in part of the neighbours' states, so its weight in the filled states and at the Fermi level can be too high.", "These states are calculated without spin–orbit coupling, which would split In 5p.", "The remaining notes are on the crystal's structure and ground state.", "A real form can lie above another if it is made at high pressure or temperature. DFT can also misrank two forms, as r²SCAN puts rutile above anatase, and hcp Co above bcc.", "Tm is calculated as trivalent, with its 4f electrons held in the core, so their moment and levels are left out. Its PAW file is pslibrary's, regenerated with an added f projector that was set by agreement with VASP."], "caution": "The crystal's structure or ground state is in some doubt; see the notes after the results.", "structure": {"cell": {"a": 7.453, "c": 3.817}, "sites": [["Tm", "3f", 0.4054, 0, 0], ["Rh", "1a", 0, 0, 0], ["Rh", "2d", "1/3", "2/3", 0.5], ["In", "3g", 0.7404, 0, 0.5]], "relaxed_in": "r²SCAN", "starting_structure": "a measured one from the Crystallography Open Database"}, "values": {"filled_shells": {"Tm 5d": {"electrons_per_atom": 2.0, "centre_eV": -2.47, "lower_mark_eV": -5.6, "upper_mark_eV": -0.4}, "Rh 4d": {"electrons_per_atom": 8.5, "centre_eV": -2.31, "lower_mark_eV": -3.5, "upper_mark_eV": -1.2}, "In 5s": {"electrons_per_atom": 1.1, "centre_eV": -6.1, "lower_mark_eV": -7.9, "upper_mark_eV": -2.1}, "In 5p": {"electrons_per_atom": 2.1, "centre_eV": -2.77, "lower_mark_eV": -5.6, "upper_mark_eV": -0.4}}, "states_at_the_fermi_level_per_eV_per_atom": 0.56, "mean_states_per_eV_per_atom_in_ranges_from_the_fermi_level": {"−1.5 to 0 eV": 0.58, "−0.3 to 0 eV": 0.5, "0 to 0.3 eV": 0.61, "0 to 1.5 eV": 0.49}, "shares_at_the_fermi_level_percent": {"Tm 5d": 34, "In 5p": 32, "Rh 4d": 24, "In 5s": 2, "the rest": 8}, "states_at_the_fermi_level_per_eV_per_atom_of_its_element": {"Tm 5d": 0.57, "Rh 4d": 0.41, "In 5s": 0.039, "In 5p": 0.53}}, "ground_state": {"method": "r²SCAN", "program": "our DFT code", "energy_above_hull_meV_per_atom": 8, "magnetic_order_without_4f_moments": "none"}, "notes_on_the_results": {"notes": ["Within 1.5 eV of the Fermi level the density of states, per eV and atom and averaged over about 0.1 eV, is highest (0.84) at +0.40 eV. It stays above half of that from −0.72 to +0.78 eV. Within 1.5 eV of the Fermi level it is lowest (0.27) at +1.45 eV.", "The remaining notes are on the crystal's structure and ground state.", "The crystal lies 8 meV per atom above another structure of this formula, one built by analogy with a form of LuRhIn, in space group Pnma."]}, "run_times": {"this_property": ["Our DFT code, r²SCAN single point with density of states (9 atoms, 324 k-points, 1,700-point k-mesh for the density of states): 26 s on 16 vCPUs (AMD EPYC)."]}}